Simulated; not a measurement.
{"formula": "TeSe2", "space_group": "C2", "property": "spin–orbit splittings at the band edges", "method": {"name": "r²SCAN with spin–orbit coupling", "program": "dft", "known_error": "In our tests on 11 semiconductors with no atom heavier than tellurium, r²SCAN's split-off energies were typically 5% under the measured ones (in Carrier and Wei, arXiv:cond-mat/0403409), while its gaps are usually too narrow, and its spin splittings have had only one test against measurement (Sakano et al., arXiv:1205.3005)."}, "notes": ["The bands, and so the gap, were made self-consistent with spin–orbit coupling, with no atom moved.", "The ground state's gap with the coupling is from another run, whose band edges were sought in another way.", "Coordinates of k are in the reciprocal axes of the conventional cell.", "The remaining notes are on the crystal's structure and ground state.", "Without spin–orbit coupling, a narrow gap in r²SCAN+rVV10 of a compound of Sb, Te, Hg or Tl can be too wide as well as too narrow."], "structure": {"cell": {"a": 7.596, "b": 4.258, "c": 5.346, "beta": 91.08}, "sites": [["Te", "2a", 0, 0, 0], ["Se", "4c", 0.1157, 0.6172, 0.6599]], "relaxed_in": "r²SCAN+rVV10", "starting_structure": "a calculated one from the Alexandria database"}, "values": {"r²SCAN_gap_without_the_coupling_eV": 0.77, "r²SCAN_gap_with_the_coupling_eV": 0.68, "valence_top_at": "near k = (0.97, 0.29, −0.44)", "conduction_bottom_at": "near k = (0.99, 0.33, −0.51)", "valence_spin_splitting_meV": 210, "conduction_spin_splitting_meV": 11}, "ground_state": {"method": "r²SCAN+rVV10", "program": "dft", "energy_above_hull_meV_per_atom": 0, "magnetic_order": "none"}, "notes_on_the_results": {"notes": ["Without the coupling, neither edge is a threefold level that lies clear of the other bands, so no split-off energy is given.", "Spins at the valence edge: the band's two branches lie 206 meV apart, with their spins roughly along [0 1 3]. The edge is a valley away from the k-points at which time reversal makes them meet, so it has no linear coefficient. Of such points the band comes nearest to the edge at the zone-boundary point k = (1, 0, −0.5), 158 meV lower, near which its branches part by 2αk, with α of 0.21 eV Å roughly along [1 0 −3], 0.05 along [2 0 1], and next to nothing at right angles to both.", "Spins at the conduction edge: the band's two branches lie 11 meV apart, with their spins roughly along [1 1 −3]. The edge is a valley away from the k-points at which time reversal makes them meet, so it has no linear coefficient. Of such points the band comes nearest to the edge at the zone-boundary point k = (0, 0, 0.5), 192 meV higher, near which its branches part by 2αk, with α of 0.93 eV Å along [1 0 0], 0.34 along [0 0 1], and 0.20 at right angles to both.", "The remaining notes are on the crystal's structure and ground state.", "The crystal's relaxation began in space group P1 with 3 atoms in the primitive cell, and ended within 0.03 Å of the higher symmetry of space group C2."]}, "run_times": {"this_property": ["r²SCAN single point, 2 runs (3 atoms): 6 s (120 k-points) and 22 s (504 k-points) on 4 vCPUs (AMD EPYC).", "r²SCAN single point with band energies, 4 runs (3 atoms, 252 k-points): from 12 s (bands at 60 k-points) to 29 s (bands at 696 k-points) on 4 vCPUs (AMD EPYC), summing to 69 s.", "r²SCAN+SOC single point with band energies (3 atoms, 180 k-points, with a search for the band edges over many further k-points): 26 s on 16 vCPUs (AMD EPYC).", "Together these used 13 vCPU-minutes."]}}